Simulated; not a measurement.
{"formula": "GaMo3Se3", "space_group": "P6_3/m", "property": "band gap", "method": {"name": "HSE06, without phonons or spin–orbit coupling", "program": "dft", "known_error": "In our tests HSE06 closed several narrow gaps, of up to 0.3 eV, and an optical one of 0.75 eV. A zero can also be false where the real crystal has a lower symmetry."}, "notes": ["The calculation keeps the crystal's symmetry, so it could miss a gap that needs orbitals or charges to order, or atoms to pair."], "caution": "The crystal's structure or ground state is in some doubt; see the notes after the results.", "values": {"band_gap_eV": 0.0}, "structure": {"cell": {"a": 8.771, "c": 4.495}, "sites": [["Ga", "2c", "1/3", "2/3", 0.25], ["Mo", "6h", 0.0415, 0.1906, 0.25], ["Se", "6h", 0.3801, 0.2958, 0.25]], "relaxed_in": "r²SCAN", "starting_structure": "a guess, made by putting other elements into another crystal's structure, and relaxing or resizing it with learned potentials"}, "ground_state": {"method": "r²SCAN", "program": "dft", "energy_above_hull_meV_per_atom": 115, "band_gap_eV": 0.0, "magnetic_order": "none"}, "notes_on_the_results": {"notes": ["The valence and conduction bands overlap, by at least 0.13 eV.", "The remaining notes are on the crystal's structure and ground state.", "The ground state's bands, in r²SCAN, touch or overlap only slightly, and that functional can close a real gap."]}, "run_times": {"this_property": ["HSE06 single point with band energies (14 atoms, 54 k-points, bands at 3 k-points): 60 s on 16 vCPUs (Intel Xeon).", "HSE06 single point (14 atoms, 54 k-points): 47 s on 16 vCPUs (Intel Xeon).", "Together these used 29 vCPU-minutes."]}}